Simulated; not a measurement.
{"formula": "NaGdW2O8", "space_group": "I-4", "property": "electric field gradients and quadrupole couplings", "method": {"name": "r²SCAN", "program": "dft", "known_error": "In our tests on 74 crystals, none a known magnet or with a U, 83 quadrupole couplings lay typically 10% from the measured ones, but small ones can be far off, and in four salts with nearly degenerate d orbitals Fe's Mössbauer splittings were mostly 1.6 to 3 times too large."}, "notes": ["The gradients are for atoms at rest. Vzz is the tensor's principal value of largest size. A coupling is the size of eQVzz/h, for the isotope's tabulated quadrupole moment Q (Stone, IAEA, INDC(NDS)-0833, 2021). A site's number counts its element's sites in the structure's order.", "Spin–orbit coupling is left out, which can move the gradients at and beside Gd and W. In our tests it moved some heavy elements' by next to nothing, and Bi's in Bi₂Se₃ by over half.", "The gradient at Gd is less sure than the known error says: in our tests on three metals, Gd's was 0.4 to 1.6 times the measured one.", "We haven't compared a gradient at W1 and W2 with measurement, so the known error doesn't cover it.", "The gradients are those of the magnetic state, whose order, uneven filling of the orbitals or slight distortion can give a site a gradient or an asymmetry that the structure's symmetry forbids. Where it makes a site's atoms differ, the largest is given. An NQR line leaves out the hyperfine field of that order, which would split it.", "The remaining notes are on the crystal's structure and ground state.", "In a wide-gap oxide of Ti, V, Nb, Ta, Mo or W, the gap in r²SCAN is typically 0 to 15% below the measured edge of absorption, by our tests.", "r²SCAN can choose the wrong magnetic order, or give one to a crystal that really has none."], "caution": "The crystal's structure or ground state is in some doubt; see the notes after the results.", "structure": {"cell": {"a": 5.238, "c": 11.292}, "sites": [["Na", "2a", 0, 0, 0], ["Gd", "2c", 0, 0.5, 0.25], ["W", "2b", 0, 0, 0.5], ["W", "2d", 0, 0.5, 0.75], ["O", "8g", 0.1482, 0.2405, 0.4109], ["O", "8g", 0.1612, 0.7412, 0.8335]], "relaxed_in": "r²SCAN", "starting_structure": "a calculated one, made by putting other elements into a structure from the Materials Project or the Crystallography Open Database and relaxing it with the learned potential PET-OMat"}, "values": {"sites": {"Na": {"Vzz_1e21_V_per_m2": -0.33, "asymmetry": 0.0, "Vzz_axis": "along c", "isotope": "23Na", "quadrupole_coupling_size_MHz": 0.825, "highest_NQR_line_MHz": 0.413}, "Gd": {"Vzz_1e21_V_per_m2": -7.84, "asymmetry": 0.0, "isotope": "155Gd", "quadrupole_coupling_size_MHz": 241, "highest_NQR_line_MHz": 120}, "W1": {"Vzz_1e21_V_per_m2": 5.2, "asymmetry": 0.0}, "W2": {"Vzz_1e21_V_per_m2": 25.7, "asymmetry": 0.0}, "O1": {"Vzz_1e21_V_per_m2": 2.72, "asymmetry": 0.25, "isotope": "17O", "quadrupole_coupling_size_MHz": 1.69, "highest_NQR_line_MHz": 0.5}, "O2": {"Vzz_1e21_V_per_m2": 2.58, "asymmetry": 0.43, "isotope": "17O", "quadrupole_coupling_size_MHz": 1.6, "highest_NQR_line_MHz": 0.464}}}, "ground_state": {"method": "r²SCAN", "program": "dft", "energy_above_hull_meV_per_atom": 0, "magnetic_order": "ferromagnetic", "kind_of_order_is_decided_in_this_method": false}, "notes_on_the_results": {"notes": ["The remaining notes are on the crystal's structure and ground state.", "The magnetic order is undecided, since the lowest states are too close to rank with confidence."]}, "run_times": {"this_property": ["r²SCAN single point with electric field gradients (12 atoms, 256 k-points, spin-polarised): 1.8 min on 4 vCPUs (Intel Xeon)."]}}